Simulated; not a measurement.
{"title": "On amorphous GaF₃, one Ga atom takes 3 acac in exchange for the surface's halide", "sort": "ligand exchange", "process": "A model of a step in thermal atomic layer etching. Materials and reagents are varied systematically, so this pair needn't be a known or workable etch.", "surface": "amorphous GaF₃. The reacting atom is one of the top Ga atoms, chosen for its low coordination. It starts with 5 F as neighbours, of which 1 F is terminal.", "notation": "Each energy is that of its equation's right side less the left, so it's negative where energy is released. What isn't in square brackets is a gas. acac is acetylacetonate.", "series": [{"series": "On fluorides and fluorinated surfaces, a metal atom takes 3 acac in exchange for the surface's halide", "what_changes": "the surface", "here": "amorphous GaF₃"}, {"series": "On surfaces of GaF₃, a metal atom takes 3 acac in exchange for the surface's halide", "what_changes": "the face or the site", "here": "amorphous GaF₃"}, {"series": "On amorphous GaF₃, one Ga atom takes 3 of an anionic ligand in exchange for the surface's halide", "what_changes": "the ligand", "here": "acac"}, {"series": "On amorphous GaF₃, one Ga atom takes one acac after another", "what_changes": "their number", "here": 3}, {"series": "On fluorides and fluorinated surfaces, a metal atom takes as many acac as its valence", "what_changes": "the surface", "here": "amorphous GaF₃"}], "method": {"slab": "The slab is the lowest of 16 melts that were quenched within about 25 ps by the learned potential PET-MAD with D3(BJ). Both its sides were relaxed in r²SCAN+rVV10 before its lowest atoms were held. For this record DFT relaxed all but the 37 held atoms of the slab's 96 (Ga₂₄F₇₂), in a periodic cell of 11.80 by 11.80 Å at 90° (1.39 nm²) that is 30 Å high.", "dft": "Plane-wave PAW DFT in our DFT code, with a cutoff of 570 eV (around which the plane waves fade out), the Γ point alone, Gaussian smearing of 0.02 eV and a dipole correction. Each gas is one molecule in a box, at the same cutoff. Structures were converged on r²SCAN+rVV10's own forces, to 0.03 eV/Å unless a doubt says otherwise, by our optimiser, in which a learned potential only chooses the next point. Each energy is then a single point with a search for lower electronic states, magnetic ones included. The values in HSE06-D3(BJ), rev-vdW-DF2, RPBE and ωB97M-V are such single points on r²SCAN+rVV10's structures, and not those methods' own minima or saddles. RPBE has no dispersion term, so can put a state that dispersion binds, as it does a large adsorbed molecule, far too high.", "search": "Each changed surface was searched with the potential PET-MAD-S 1.6, learned from r²SCAN without spin, with D3(BJ) added, in 480 to 672 relaxations from random starts, short hot dynamics, ligands placed anew and hops of anions. Only forms in which every ligand is whole and bonded to the reacting atom, and no other metal atom has moved by over 1.6 Å, were counted. Those counts include a deeper search, from new starts and with more moves of anions, for the surface with 2 acac on its Ga atom and 2 F fewer, the surface with 3 acac on its Ga atom and 3 F fewer and the surface without its Ga atom and 3 F. The vacancy was also searched without the limit on moves. Molecules' shapes and spins were searched with the learned potential OrbMol-v2. DFT relaxed the lowest one or few of each, and its own lowest is given. A lower form may exist."}, "known_errors": ["This sort missed our check against the temperatures at which chlorosilanes and TiCl₄ begin to etch fluoride powders, which tests only an order. Over 17 cases, the energy of an atom's whole removal from one flat face in r²SCAN+rVV10 put 28 of 38 like pairs (74%) in the measured order, where the mark was 75% and chance gives 50%. Those cases rest on seven slabs, and no other ligand or sort of surface was tested.", "A search with twice the effort and another seed led DFT to a form of one of the changed surfaces over 0.1 eV lower in 11 of 46 repeated cases (by up to 1.33 eV). Those repeats were made without any deeper search. On halides, slabs with 1.5 to 2.1 times the atoms changed 12 cases' energies by 0.076 eV on average (2.1% of their mean size), and by at most 0.22. VASP, on the same structures and where it found the same total moments, changed 26 cases' energies by 0.035 eV on average (1.3% of their mean size), and by at most 0.18. A finer k-mesh changed 24 cases' energies by 0.007 eV on average (0.2% of their mean size), and by at most 0.08.", "With two or more ligands on the atom, one search alone can miss a far lower form. ", "Molecules and crystals passed our check of the changes between like cases, against measured or tabulated enthalpies, which include the vibrations that these energies lack. r²SCAN+rVV10's mean errors, with their shares of the enthalpies' mean size, were 0.17 eV (5%) for 19 sublimations of halides, 0.10 eV (9%) for 13 gaseous dimers and adducts, 0.31 eV (33%) for 9 gas reactions that each exchange two to four F for Cl (half of it from InF₃ alone) and 0.33 eV (35%) for 4 reactions that form gaseous acetylacetonates. In the first two groups its values mostly lie above the enthalpies. On r²SCAN+rVV10's structures the four shares were 4, 8, 50 and 52% in HSE06-D3(BJ); 11, 10, 39 and 46% in rev-vdW-DF2; 43, 42, 41 and 53% in RPBE; 4, 5, 35 and 24% in ωB97M-V.", "Energies are electronic ones, extrapolated to no smearing, with no zero-point, thermal or entropy terms and no spin–orbit coupling. They hold for this slab and coverage, and the slab's size wasn't varied for this case.", "These are differences between minima. No barrier was calculated, nor any decomposition of the ligands, and each gas is the one written molecule, though some would condense or form larger ones."], "doubts": ["An amorphous surface has many unlike sites, and this is one site of one small model.", "Some of these results are doubtful; see the notes after them."], "values": [{"quantity": "energy to take up the last ligand from its acid", "definition": "[the surface with 2 acac on its Ga atom and 2 F fewer] + Hacac → [the surface with 3 acac on its Ga atom and 3 F fewer] + HF", "eV": {"r²SCAN+rVV10": 0.21, "HSE06-D3(BJ)": 0.15, "rev-vdW-DF2": 0.19, "RPBE": 1.27, "ωB97M-V": 0.02}, "agreement": "The 4 methods with dispersion agree on the sign, and span 0.19 eV, or 90% of r²SCAN+rVV10's value. RPBE, without dispersion, has the same sign as r²SCAN+rVV10."}, {"quantity": "energy for the atom to leave with its ligands", "definition": "[the surface with 3 acac on its Ga atom and 3 F fewer] → [the surface without its Ga atom and 3 F] + Ga(acac)₃", "eV": {"r²SCAN+rVV10": 2.89, "HSE06-D3(BJ)": 2.58, "rev-vdW-DF2": 2.3, "RPBE": -0.61, "ωB97M-V": 3.01}, "agreement": "The 4 methods with dispersion agree on the sign, and span 0.71 eV, or 25% of r²SCAN+rVV10's value. RPBE, without dispersion, has the opposite sign to r²SCAN+rVV10."}, {"quantity": "energy for the atom to leave as its plain halide", "definition": "[the starting surface] → [the surface without its Ga atom and 3 F] + GaF₃", "eV": {"r²SCAN+rVV10": 3.1, "HSE06-D3(BJ)": 2.78, "rev-vdW-DF2": 2.46, "RPBE": 1.69, "ωB97M-V": 2.98}, "agreement": "The 4 methods with dispersion agree on the sign, and span 0.64 eV, or 21% of r²SCAN+rVV10's value. RPBE, without dispersion, has the same sign as r²SCAN+rVV10."}, {"quantity": "energy of the whole removal from this site", "definition": "[the starting surface] + 3 Hacac → [the surface without its Ga atom and 3 F] + Ga(acac)₃ + 3 HF", "eV": {"r²SCAN+rVV10": 1.82, "HSE06-D3(BJ)": 1.62, "rev-vdW-DF2": 1.55, "RPBE": 1.52, "ωB97M-V": 1.61}, "agreement": "The 4 methods with dispersion agree on the sign, and span 0.27 eV, or 15% of r²SCAN+rVV10's value. RPBE, without dispersion, has the same sign as r²SCAN+rVV10."}, {"quantity": "energy of the vacancy's healing", "definition": "[the surface without its Ga atom and 3 F] → [the surface without its Ga atom and 3 F, with its other metal atoms free to change sites]", "eV": {"HSE06-D3(BJ)": 0.04, "rev-vdW-DF2": -0.03, "RPBE": 0.35}}, {"quantity": "energy to take up the last ligand from another reagent", "definition": "[the surface with 2 acac on its Ga atom and 2 F fewer] + Sn(acac)₂ → [the surface with 3 acac on its Ga atom and 3 F fewer] + SnF(acac)", "eV": {"r²SCAN+rVV10": -0.01, "HSE06-D3(BJ)": -0.08, "rev-vdW-DF2": -0.07, "RPBE": 0.7, "ωB97M-V": -0.13}, "agreement": "The 4 methods with dispersion agree on the sign, and span 0.12 eV."}, {"quantity": "energy of the whole removal from this site by that reagent", "definition": "[the starting surface] + 3 Sn(acac)₂ → [the surface without its Ga atom and 3 F] + Ga(acac)₃ + 3 SnF(acac)", "eV": {"r²SCAN+rVV10": 1.14, "HSE06-D3(BJ)": 0.93, "rev-vdW-DF2": 0.77, "RPBE": -0.18, "ωB97M-V": 1.17}, "agreement": "The 4 methods with dispersion agree on the sign, and span 0.40 eV, or 35% of r²SCAN+rVV10's value. RPBE, without dispersion, has the opposite sign to r²SCAN+rVV10."}], "notes": ["In the search for the surface with 2 acac on its Ga atom and 2 F fewer, the learned potential met a form 0.26 eV below its own lowest, in which a ligand was no longer bonded to the reacting atom, and which DFT didn't calculate. That form was passed over, so the state may be metastable.", "In the search for the surface with 3 acac on its Ga atom and 3 F fewer, the learned potential met a form 0.20 eV below its own lowest, in which a ligand was no longer bonded to the reacting atom, and which DFT didn't calculate. That form was passed over, so the state may be metastable.", "The energies of leaving and removal are to the vacancy at the atom's own site. Adding the energy of healing gives them once its neighbours have moved."], "states": {"about": "All of these are r²SCAN+rVV10's, unless a key names another method. An atom's number is its place in the cell, and a bonded neighbour is any atom within about 1.3 times the sum of the covalent radii. A slab's gap and edges are those of the whole thin slab at its k-points, surface states and underside included, so they aren't the material's own. Where a molecule has no bound empty level, its LUMO is a state of its box. The dipole is the whole cell's, and is positive where its positive end is on top. Numbers differ from state to state. Positions are those of the reacting atom, its ligands and their bonded neighbours, or of the atoms around a vacancy, with the vacuum along +z.", "each": [{"state": "the starting surface", "formula": "Ga₂₄F₇₂", "bonded_neighbours_Å": {"Ga78": "F61 1.71, F7 1.83, F3 1.85, F26 1.97, F21 2.09"}, "bonds_that_tie_it_to_the_surface_Å": {"Ga78": [1.83, 1.85, 1.97, 2.09]}, "bader_charges_e": {"Ga78": 2.18}, "gap_eV": {"r²SCAN+rVV10": 4.3, "HSE06-D3(BJ)": 5.83}, "band_edges_from_the_vacuum_eV": {"r²SCAN+rVV10": {"highest_filled": -9.67, "lowest_empty": -5.37}, "HSE06-D3(BJ)": {"highest_filled": -10.86, "lowest_empty": -5.03}}, "dipole_e_Å": -0.21, "positions_Å": "F3 10.85 13.20 14.42; F7 8.50 12.63 12.60; F21 9.53 10.95 14.22; F26 8.63 14.87 13.99; F61 8.07 12.76 15.72; Ga78 9.02 12.97 14.32"}, {"state": "the surface with 2 acac on its Ga atom and 2 F fewer", "formula": "Ga₂₄C₁₀H₁₄O₄F₇₀", "other_starts_relaxed_by_dft_lie_higher_by_eV": [0.1, 0.16, 0.38, 0.45], "bonded_neighbours_Å": {"Ga76": "O109 1.90, O115 1.92, O101 1.96, O95 2.09, F59 1.93, F19 1.94"}, "bonds_that_tie_it_to_the_surface_Å": {"Ga76": [1.93, 1.94]}, "ligands'_bonds_to_metal_atoms_Å": ["acac: O95–Ga76 2.09, O95–Ga87 1.97, O101–Ga76 1.96", "acac: O109–Ga76 1.90, O115–Ga76 1.92"], "rise_from_its_starting_place_Å": 0.31, "bader_charges_e": {"Ga76": 2.12, "O95": -1.25, "O101": -1.24, "O109": -1.22, "O115": -1.24, "sum over the ligands": -1.18}, "gap_eV": {"r²SCAN+rVV10": 3.08, "HSE06-D3(BJ)": 3.95}, "dipole_e_Å": 1.45}, {"state": "the surface with 3 acac on its Ga atom and 3 F fewer", "formula": "Ga₂₄C₁₅H₂₁O₆F₆₉", "other_starts_relaxed_by_dft_lie_higher_by_eV": [0.3, 0.41, 0.98], "bonded_neighbours_Å": {"Ga75": "O128 1.89, O108 1.92, O114 1.94, O100 2.16, F23 1.94, F58 1.96"}, "bonds_that_tie_it_to_the_surface_Å": {"Ga75": [1.94, 1.96]}, "ligands'_bonds_to_metal_atoms_Å": ["acac: O94–Ga86 1.91, O100–Ga75 2.16, O100–Ga86 1.98", "acac: O108–Ga75 1.92, O114–Ga75 1.94", "acac: O122–Ga90 1.85, O128–Ga75 1.89"], "rise_from_its_starting_place_Å": 0.59, "bader_charges_e": {"Ga75": 2.13, "O94": -1.22, "O100": -1.23, "O108": -1.24, "O114": -1.23, "O122": -1.24, "O128": -1.25, "sum over the ligands": -1.79}, "gap_eV": {"r²SCAN+rVV10": 2.87, "HSE06-D3(BJ)": 3.74}, "band_edges_from_the_vacuum_eV": {"r²SCAN+rVV10": {"highest_filled": -5.84, "lowest_empty": -2.97}, "HSE06-D3(BJ)": {"highest_filled": -6.31, "lowest_empty": -2.57}}, "dipole_e_Å": 1.58, "positions_Å": "F23 8.24 15.48 13.90; F58 8.24 12.99 13.15; Ga75 8.47 13.83 14.91; Ga86 11.69 12.73 13.54; Ga90 10.01 9.79 12.96; O94 11.63 11.67 15.13; C95 11.71 12.11 16.31; C96 11.82 11.10 17.38; C97 11.72 13.50 16.58; C98 11.23 14.42 15.70; C99 11.36 15.86 15.92; O100 10.59 14.04 14.56; H101 11.81 11.54 18.38; H102 12.72 10.51 17.22; H103 10.97 10.41 17.27; H104 12.07 13.84 17.54; H105 10.46 16.40 15.62; H106 12.16 16.23 15.26; H107 11.63 16.09 16.95; O108 8.58 15.03 16.41; C109 7.60 15.82 16.70; C110 8.00 17.08 17.39; C111 6.26 15.56 16.43; C112 5.81 14.41 15.76; C113 4.35 14.09 15.73; O114 6.58 13.56 15.20; H115 8.56 17.69 16.67; H116 7.15 17.65 17.76; H117 8.69 16.85 18.21; H118 5.52 16.27 16.77; H119 3.74 14.98 15.62; H120 4.14 13.37 14.93; H121 4.07 13.61 16.67; O122 9.03 10.09 14.50; C123 7.95 9.70 15.06; C124 7.19 8.53 14.53; C125 7.51 10.38 16.20; C126 8.00 11.62 16.59; C127 7.55 12.22 17.89; O128 8.88 12.27 15.91; H129 6.24 8.40 15.04; H130 7.79 7.62 14.62; H131 7.01 8.67 13.46; H132 6.69 9.95 16.76; H133 6.75 11.65 18.36; H134 7.23 13.25 17.74; H135 8.41 12.26 18.56"}, {"state": "Hacac", "formula": "C₅H₈O₂", "bonded_neighbours_Å": {"H1": "O8 1.03"}, "bader_charges_e": {"H1": 0.65, "O8": -1.2}}, {"state": "HF", "formula": "HF", "bonded_neighbours_Å": {"H1": "F2 0.92"}, "bader_charges_e": {"H1": 0.72, "F2": -0.72}}, {"state": "the surface without its Ga atom and 3 F", "formula": "Ga₂₃F₆₉", "other_starts_relaxed_by_dft_lie_higher_by_eV": [0.23, 0.3, 0.41, 0.44], "bonded_neighbours_Å": {"F7": "Ga89 1.86, Ga78 1.90", "Ga89": "F20 1.72, F7 1.86, F27 1.88, F69 1.89, F19 1.99", "F20": "Ga89 1.72", "Ga85": "F19 1.84, F14 1.89, F2 1.89, F27 1.91, F42 1.91, F36 1.92", "F58": "Ga88 1.86, Ga91 2.01", "Ga88": "F58 1.86, F56 1.89, F51 1.90, F52 1.90, F45 1.91, F43 1.96", "Ga92": "F10 1.86, F34 1.87, F14 1.88, F21 1.88, F68 1.89, F35 1.91", "Ga91": "F3 1.72, F35 1.82, F56 1.90, F9 1.92, F58 2.01"}, "gap_eV": {"r²SCAN+rVV10": 4.92, "HSE06-D3(BJ)": 6.46}, "dipole_e_Å": 0.08, "positions_Å": "F7 -3.28 12.75 12.70; F20 -2.81 10.22 14.37; F58 -3.28 16.38 13.69; Ga85 0.28 12.53 12.82; Ga88 -4.76 16.15 12.58; Ga89 -2.33 11.18 13.03; Ga91 -2.24 17.69 12.59; Ga92 -0.26 15.35 10.89"}, {"state": "Ga(acac)₃", "formula": "GaC₁₅H₂₁O₆", "bonded_neighbours_Å": {"Ga1": "O16 1.95, O22 1.95, O2 1.96, O30 1.96, O36 1.96, O8 1.96"}, "bader_charges_e": {"Ga1": 2.09, "O2": -1.23, "O8": -1.24, "O16": -1.23, "O22": -1.23, "O30": -1.24, "O36": -1.23}, "homo_lumo_gap_eV": {"r²SCAN+rVV10": 3.7, "HSE06-D3(BJ)": 4.53}, "positions_Å": "Ga1 10.62 9.77 10.06; O2 10.84 8.56 8.54; C3 10.01 7.67 8.16; C4 10.48 6.82 7.02; C5 8.75 7.45 8.71; C6 8.19 8.21 9.75; C7 6.81 7.90 10.24; O8 8.77 9.18 10.34; H9 11.41 6.33 7.30; H10 9.75 6.07 6.73; H11 10.70 7.46 6.16; H12 8.15 6.66 8.30; H13 6.84 7.70 11.31; H14 6.18 8.79 10.10; H15 6.36 7.06 9.72; O16 12.47 10.35 9.83; C17 12.85 11.38 9.20; C18 14.33 11.63 9.24; C19 12.02 12.26 8.49; C20 10.64 12.11 8.36; C21 9.86 13.10 7.55; O22 9.95 11.18 8.89; H23 14.62 12.53 8.71; H24 14.85 10.77 8.81; H25 14.65 11.71 10.28; H26 12.49 13.10 8.00; H27 9.10 13.56 8.19; H28 9.33 12.57 6.76; H29 10.49 13.87 7.11; O30 10.40 10.99 11.57; C31 10.49 10.68 12.80; C32 10.17 11.79 13.76; C33 10.87 9.43 13.30; C34 11.24 8.34 12.50; C35 11.66 7.05 13.15; O36 11.25 8.33 11.23; H37 10.29 11.49 14.80; H38 9.14 12.11 13.59; H39 10.81 12.64 13.55; H40 10.91 9.30 14.37; H41 11.65 7.11 14.24; H42 12.67 6.80 12.81; H43 11.00 6.25 12.81"}, {"state": "GaF₃", "formula": "GaF₃", "bonded_neighbours_Å": {"Ga1": "F4 1.72, F2 1.72, F3 1.72"}, "bader_charges_e": {"Ga1": 2.07, "F4": -0.69}}, {"state": "the surface without its Ga atom and 3 F, with its other metal atoms free to change sites", "formula": "Ga₂₃F₆₉", "other_starts_relaxed_by_dft_lie_higher_by_eV": [0.0, 0.36, 0.37, 0.51], "bonded_neighbours_Å": {"F3": "Ga85 1.89, Ga89 1.92", "F7": "Ga89 1.87, Ga78 1.89", "Ga89": "F20 1.72, F7 1.87, F36 1.90, F3 1.92, F69 1.92", "F20": "Ga89 1.72", "F58": "Ga88 1.88, Ga91 1.97", "Ga88": "F58 1.88, F51 1.88, F56 1.90, F45 1.91, F52 1.92, F43 1.93", "Ga79": "F36 1.85, F32 1.90, F48 1.90, F33 1.91, F19 1.94, F27 2.00", "Ga92": "F34 1.86, F10 1.87, F21 1.87, F14 1.88, F68 1.88, F35 1.92"}, "gap_eV": {"r²SCAN+rVV10": 4.79, "HSE06-D3(BJ)": 6.33}, "dipole_e_Å": 0.28}, {"state": "Sn(acac)₂", "formula": "SnC₁₀H₁₄O₄", "bonded_neighbours_Å": {"Sn1": "O8 2.15, O22 2.15, O2 2.26, O16 2.26"}, "bader_charges_e": {"Sn1": 1.45, "O22": -1.25}}, {"state": "SnF(acac)", "formula": "SnC₅H₇O₂F", "bonded_neighbours_Å": {"Sn1": "F2 1.96, O9 2.13, O3 2.13"}, "bader_charges_e": {"Sn1": 1.44, "F2": -0.76, "O9": -1.25}}]}, "notes_on_the_results": {"doubts": ["In the surface with 3 acac on its Ga atom and 3 F fewer the ligands come within 2.8 Å of their periodic images, so its energy is that of a crowded layer."]}, "run_times": ["r²SCAN+rVV10 relaxation in our DFT code, with the learned potential PET-MAD choosing the steps, 22 runs (92 to 135 atoms): 38 to 372 s each on 16 vCPUs (AMD EPYC, Intel Xeon).", "r²SCAN+rVV10 single point in our DFT code, with a search for lower electronic states, 22 runs (92 to 135 atoms): 47 to 226 s each on 16 vCPUs (AMD EPYC, Intel Xeon).", "search for low forms with the learned potential PET-MAD and D3(BJ), 10 runs (92 to 135 atoms): 1,612 to 5,409 s each on 16 vCPUs (AMD EPYC, Intel Xeon).", "rev-vdW-DF2 single point in our DFT code, with a search for lower electronic states, 5 runs (92 to 135 atoms): 33 to 86 s each on 16 vCPUs (AMD EPYC, Intel Xeon).", "RPBE single point in our DFT code, with a search for lower electronic states, 5 runs (92 to 135 atoms): 45 to 87 s each on 16 vCPUs (AMD EPYC, Intel Xeon).", "HSE06-D3(BJ) single point in our DFT code, with a search for lower electronic states, 5 runs (92 to 135 atoms): 14 to 22 s each on one H100.", "ωB97M-V single point in our DFT code, with a search for lower electronic states, 5 runs (92 to 135 atoms): 26 to 41 s each on one H100.", "search for a molecule's low forms with the learned potential OrbMol-v2, 6 runs (2 to 43 atoms): 16 to 932 s each on 8 vCPUs (AMD EPYC).", "r²SCAN+rVV10 relaxation of a molecule in our DFT code, with the learned potential OrbMol-v2 choosing the steps, 6 runs (2 to 43 atoms): 12 to 823 s each on 16 vCPUs (AMD EPYC).", "r²SCAN+rVV10 single point of a molecule in our DFT code, with a search for lower electronic states, 4 runs (2 to 16 atoms): 29 to 53 s each on 8 vCPUs (AMD EPYC).", "rev-vdW-DF2 single point of a molecule in our DFT code, with a search for lower electronic states, 4 runs (2 to 16 atoms): 18 to 34 s each on 8 vCPUs (AMD EPYC).", "RPBE single point of a molecule in our DFT code, with a search for lower electronic states, 4 runs (2 to 16 atoms): 9 to 20 s each on 8 vCPUs (AMD EPYC).", "HSE06-D3(BJ) single point of a molecule in our DFT code, with a search for lower electronic states, 4 runs (15 to 43 atoms): 13 to 19 s each on one H200.", "ωB97M-V single point of a molecule in our DFT code, with a search for lower electronic states, 4 runs (15 to 43 atoms): 21 to 34 s each on one H200.", "HSE06-D3(BJ) single point of a molecule in our DFT code, with a search for lower electronic states, 2 runs (2 to 4 atoms): 19 to 23 s each on 8 vCPUs (AMD EPYC).", "ωB97M-V single point of a molecule in our DFT code, with a search for lower electronic states, 2 runs (2 to 4 atoms): 61 to 66 s each on 8 vCPUs (AMD EPYC).", "r²SCAN+rVV10 single point of a molecule in our DFT code, with a search for lower electronic states, 2 runs (29 to 43 atoms): 47 to 74 s each on 16 vCPUs (AMD EPYC).", "rev-vdW-DF2 single point of a molecule in our DFT code, with a search for lower electronic states, 2 runs (29 to 43 atoms): 32 to 44 s each on 16 vCPUs (AMD EPYC).", "RPBE single point of a molecule in our DFT code, with a search for lower electronic states, 2 runs (29 to 43 atoms): 17 to 26 s each on 16 vCPUs (AMD EPYC)."]}